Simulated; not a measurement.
{"formula": "CuFeO2", "space_group": "R-3m", "property": "surface energy and band edges", "of": {"face": "(0 1 -1 2)", "termination": "O, with CuFe at 0.53 Å beneath it as cut"}, "method": {"name": "r²SCAN+U (U = 2.5 eV on Fe) on a slab, with HSE06 for the band edges that are marked so", "program": "dft", "known_error": "Magnets with a gap are untested, and on ten faces of other crystals ionisation energies were on average 0.8 eV too low in r²SCAN and 0.4 eV off in HSE06, and up to 1.7 and 1.1 too low. No slab in those tests had a U."}, "notes": ["The slab was started in the crystal's magnetic order, and no other was tried at the face.", "The moments are sizes, for each element's outermost atoms, however deep those lie. Each is within a sphere whose radius is about 0.4 of its atom's shortest bond, so a change in that bond at the face changes the value by that alone.", "The cut breaks 11.0 Fe–O (2.03 to 2.04 Å) bonds per nm², for the two new faces together.", "With a U, the d or f electrons at a face may have several states, and no other was sought.", "The slab is bare and stoichiometric. A learned potential (PET-OMat) chose its cut and starting positions, from which r²SCAN+U relaxed it, with its middle held. A reconstruction may have been missed.", "The remaining notes are on the crystal's structure and ground state.", "r²SCAN binds monovalent Cu in oxides too weakly against divalent Cu and the metal, by about 0.1 eV for each Cu atom in our test against measurement. So it makes Cu₂O unstable against CuO and Cu, though the real one is stable.", "In our tests on oxides, the gap in r²SCAN with a U missed measured ones by 0.5 eV on average, and was about as often too wide as too narrow.", "r²SCAN+U can choose the wrong magnetic order, or give one to a crystal that really has none."], "caution": "The crystal's structure or ground state is in some doubt; see the notes after the results.", "values": {"surface_energy_J_per_m2": 0.76, "ionisation_energy_eV": 5.09, "electron_affinity_eV": 4.16, "ionisation_energy_hse06_eV": 5.66, "electron_affinity_hse06_eV": 3.97, "gap_at_face_eV": 0.93, "tensile_surface_stress_averaged_over_directions_N_per_m": 0.9, "outer_atoms_move_out_from_slab_middle_A": {"O": -0.09}, "moment_within_spheres_of_topmost_atoms_μB": {"Fe": 3.83}, "their_moment_within_spheres_in_the_crystal_μB": {"Fe": 3.99}}, "structure": {"cell": {"a": 3.04, "c": 17.134}, "sites": [["Cu", "3a", 0, 0, 0], ["Fe", "3b", 0, 0, 0.5], ["O", "6c", 0, 0, 0.1066]], "relaxed_in": "r²SCAN+U (U = 2.5 eV on Fe)", "starting_structure": "a measured one from the Crystallography Open Database", "slab": {"atoms": 112, "thickness_A": 17.6, "surface_cell": {"a": 8.52, "b": 8.53, "gamma": 91.1}}}, "ground_state": {"method": "r²SCAN+U", "program": "dft", "energy_above_hull_meV_per_atom": 12, "magnetic_order": "antiferromagnetic"}, "notes_on_the_results": {"notes": ["The remaining notes are on the crystal's structure and ground state.", "In its magnetic order, a distortion strains the crystal by up to 0.2%, which is averaged out in the structure that is given."]}, "run_times": {"this_property": ["The learned potential PET-OMat, first guess at the structure, which DFT may not use (16 atoms): 13 s on 4 vCPUs (Intel Xeon).", "The learned potential PET-OMat, screening and relaxations of candidate slabs, 5 runs: from 7 s (at most 96 atoms) to 4.7 min (at most 96 atoms, 8 faces) on 16 vCPUs (AMD EPYC), summing to 11 min.", "r²SCAN+U relaxation in a fixed cell, 8 runs (spin-polarised, cell with vacuum): from 2.1 min (80 atoms, 9 k-points, 5 steps) to 8.8 min (176 atoms, 6 k-points, 4 steps) on 16 vCPUs (AMD EPYC), summing to 41 min.", "r²SCAN+U single point, 14 runs (spin-polarised): from 29 s (16 atoms, 224 k-points) to 7.2 min (176 atoms, 9 k-points, cell with vacuum) on 16 vCPUs (AMD EPYC), summing to 45 min.", "r²SCAN+U single point with band energies, 5 runs (spin-polarised): from 14 s (16 atoms, 120 k-points, bands at 1 k-point) to 18 min (96 atoms, 20 k-points, bands at 23 k-points, cell with vacuum) on 16 vCPUs (AMD EPYC), summing to 52 min.", "r²SCAN+U single point with band energies (16 atoms, 48 k-points, bands at 1 k-point, spin-polarised): 24 s on 4 vCPUs (AMD EPYC).", "HSE06 single point with band energies (16 atoms, 48 k-points, bands at 5 k-points, spin-polarised): 69 s on 16 vCPUs (AMD EPYC).", "HSE06 single point, with its SCF unconverged, 3 runs (spin-polarised, cell with vacuum): from 21 min (80 atoms, 4 k-points) to 32 min (64 atoms, 12 k-points) on 32 vCPUs (AMD EPYC), summing to 81 min.", "HSE06 single point (80 atoms, 4 k-points, spin-polarised, cell with vacuum): 93 min on 32 vCPUs (AMD EPYC).", "HSE06 single point, unfinished, 2 runs (64 atoms, 12 k-points, spin-polarised, cell with vacuum): 5.0 h each on 32 vCPUs (AMD EPYC).", "Together these used 453 vCPU-hours.", "These runs were for 4 cuts of its faces together."]}}